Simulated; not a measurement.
{"material": "Pm-3m LaSn₃(111) on Pnma PtSi(011)", "family": "joints between two conductors", "design": {"substrate": "PtSi", "film": "LaSn3", "fit": 1}, "method": "One abrupt interface between two stoichiometric slabs in vacuum, at 0 K, with the film strained to the substrate. Indices are on the axes of each space group's standard setting. Each crystal was relaxed beforehand in r²SCAN+rVV10 in VASP. The learned potential PET-MAD ranked its faces and endings, and with D3 chose the arrangement, and but for magnetic metals and some other magnets set the film's thinning and inner displacements and each slab's far face, which DFT holds as they are. r²SCAN+rVV10 in our DFT code (PAW, 480 eV, dipole correction) relaxed up to 6 Å on each side of the interface, and the same atoms of each slab alone, for up to three pairs of endings. The values are those of the pair with the highest work of separation less the cost of its two cuts, which is the potential's less what the bare slabs gain in DFT.", "check_against_measurements": {"summary": "The works were compared with published values for 30 pairs. The 6 pairs of solid elements, whose values rest on estimated surface energies, were 0.27 J/m² off (root mean square), but the 24 of a metal on a carbide, nitride or boride, mostly measured as liquid drops and then raised by 28% (the median by which the solid metals' calculated surface energies exceed their liquids' measured surface tensions), were 1.3 J/m² too high on average, and their differences hardly beat predicting none (1.15 against 1.26 J/m²). The work functions of 41 faces, nearly all of elements, were 0.31 eV off, and 0.11 eV too low on average. Works between other compounds, and the distance, are unchecked. About a fifth of the library was added after this comparison: most of its magnets, ordered alloys and semimetals, every crystal of over 24 atoms, and those with Pr, Nd or a noble gas.", "properties": {"work of separation": {"bar": "missed, with an error in a change of 1.18 J/m², against a bar of 0.45 and 1.44 for predicting no change", "least_change_taken_as_resolved": "1.45 J/m²"}, "contact potential": {"bar": "missed, with an error in a change of 0.41 eV, against a bar of 0.30 and 0.82 for predicting no change", "least_change_taken_as_resolved": "0.45 eV"}}}, "warnings": ["Nothing tests how far the two crystals would react in time, or whether this interface could be grown. Other faces, endings or oxygen contents can give very different values."], "substrate": {"formula": "PtSi", "space_group": "Pnma", "lattice_lengths_A": [5.611, 3.606, 5.932], "face": "(011)", "cells_in_the_ending": 1, "outer_planes_before_relaxing": "Si₂, Pt₂ at 0.9 Å, Pt₂ at 1.2 Å, Si₂ at 2.1 Å", "on_the_relaxed_bare_face": "each element's outermost atom lies at a depth of 0.0 Å for Si and 1.0 Å for Pt", "bare_work_function_eV": 5.03}, "film": {"formula": "LaSn3", "space_group": "Pm-3m", "lattice_lengths_A": [4.781, 4.781, 4.781], "face": "(111)", "cells_in_the_ending": 1, "outer_planes_before_relaxing": "LaSn₃, LaSn₃ at 2.8 Å", "on_the_relaxed_bare_face": "each element's outermost atom lies at a depth of 0.0 Å for Sn and 0.2 Å for La", "note": "The lattice lengths are the unstrained crystal's, and the bare levels the strained film's.", "bare_work_function_eV": 3.73}, "fit": "2 cells of LaSn₃(111) on 2 of PtSi(011), with [10-1] along [01-1], in 77.9 Å² and 104 atoms; the film is strained by +2.7% and −4.2% in the plane and +0.8% along its normal", "values": {"work_of_separation_J_per_m2": 1.79, "shortest_distance_across_A": 2.6, "contact_potential_eV": -1.3}, "standard_errors": {}, "definitions": {"work_of_separation_J_per_m2": "The energy to part the interface into two relaxed slabs, with the film still strained.", "shortest_distance_across_A": "The shortest distance between an atom of the substrate and one of the film.", "contact_potential_eV": "The film's work function less the substrate's, on the bare faces that join."}, "search": ["the learned potential PET-MAD, with D3's dispersion, relaxed 32 placings, and has a work of separation of 1.90 J/m² for this one", "PtSi ends, before relaxing and in one cell of its face, in Si₂, Pt₂ at 0.9 Å, Pt₂ at 1.2 Å, Si₂ at 2.1 Å", "LaSn₃ ends, before relaxing and in one cell of its face, in LaSn₃, LaSn₃ at 2.8 Å"], "other_endings": [], "bonding": "shortest distance across 2.60 Å (Sn–Si, the film's atom first); contacts within 1.17 times their covalent radii and 0.7 Å of both atoms' shortest: Sn–Si 6.4 per nm² at 2.60–2.88 Å, Sn–Pt 3.9 per nm² at 2.90–3.17 Å, La–Si 2.6 per nm² at 3.15–3.22 Å, La–Pt 3.9 per nm² at 3.23–3.86 Å", "structure": {"cell_A": [[0.0, 6.942, 0.0], [-11.221, 0.0, 0.0], [0.0, 0.0, 38.4]], "symbols": "Si Si Pt Pt Pt Pt Si Si Si Si Pt Pt Pt Pt Si Si Si Si Pt Pt Pt Pt Si Si Si Si Pt Pt Pt Pt Si Si Si Si Pt Pt Pt Pt Si Si Si Si Pt Pt Pt Pt Si Si Si Si Pt Pt Pt Pt Si Si Si Si Pt Pt Pt Pt Si Si La Sn Sn Sn La Sn Sn Sn La Sn Sn Sn La Sn Sn Sn La Sn Sn Sn La Sn Sn Sn La Sn Sn Sn La Sn Sn Sn La Sn Sn Sn La Sn Sn Sn", "substrate_atoms": 64, "positions_from_the_learned_potential_A": [[-0.97, 3.05, 7.1], [-1.84, 6.52, 7.1], [-2.81, 1.65, 7.91], [-0.0, 5.12, 7.91], [-2.77, 4.51, 8.14], [-5.66, 1.03, 8.15], [-4.6, 3.09, 8.87], [-3.83, 6.56, 8.88], [-1.03, 4.79, 10.03], [-1.77, 1.32, 10.03], [-2.81, 3.37, 10.9], [-0.0, 6.84, 10.9], [-2.83, 6.26, 11.16], [-5.59, 2.78, 11.16], [-4.62, 4.84, 12.03], [-3.8, 1.37, 12.03], [-1.01, 6.58, 13.1], [-1.8, 3.11, 13.1], [-2.8, 5.19, 13.95], [-0.02, 1.71, 13.96], [-2.83, 1.1, 14.24], [-5.63, 4.58, 14.17], [-4.61, 6.63, 15.09], [-3.83, 3.18, 15.02], [-1.0, 1.43, 16.23], [-1.81, 4.92, 16.21], [-2.81, 0.06, 17.13], [-11.19, 3.49, 17.01], [-2.78, 2.88, 17.16], [-5.61, 6.3, 17.26], [-4.64, 1.52, 18.01], [-3.77, 4.91, 18.03], [-6.58, 3.05, 7.1], [-7.45, 6.52, 7.1], [-8.42, 1.65, 7.91], [-5.61, 5.12, 7.91], [-8.38, 4.51, 8.14], [-0.05, 1.03, 8.15], [-10.21, 3.09, 8.87], [-9.44, 6.56, 8.88], [-6.64, 4.79, 10.03], [-7.38, 1.32, 10.03], [-8.42, 3.37, 10.9], [-5.61, 6.84, 10.9], [-8.44, 6.26, 11.16], [-11.2, 2.78, 11.16], [-10.23, 4.84, 12.03], [-9.41, 1.37, 12.03], [-6.62, 6.57, 13.09], [-7.43, 3.1, 13.09], [-8.41, 5.17, 13.96], [-5.64, 1.69, 13.94], [-8.42, 1.1, 14.22], [-11.21, 4.57, 14.21], [-10.2, 6.64, 15.02], [-9.43, 3.16, 15.11], [-6.62, 1.39, 16.23], [-7.4, 4.86, 16.22], [-8.44, 6.92, 16.99], [-5.56, 3.46, 16.83], [-8.39, 2.83, 17.29], [-0.01, 6.31, 17.1], [-10.25, 1.44, 17.99], [-9.4, 4.93, 18.06], [-10.13, 3.28, 31.09], [-1.59, 1.34, 31.29], [-10.12, 6.75, 31.24], [-1.6, 5.21, 31.3], [-2.51, 3.28, 28.43], [-11.0, 5.13, 28.54], [-2.54, 6.75, 28.51], [-11.0, 1.45, 28.54], [-0.64, 6.76, 25.75], [-9.05, 1.55, 25.75], [-0.64, 3.29, 25.75], [-9.05, 5.02, 25.75], [-9.93, 3.27, 22.96], [-1.61, 1.64, 23.16], [-9.98, 6.71, 23.02], [-1.57, 4.97, 23.08], [-2.44, 3.22, 20.35], [-10.97, 5.13, 20.27], [-2.32, 6.68, 19.91], [-11.0, 1.36, 20.46], [-4.52, 6.75, 31.09], [-7.2, 4.81, 31.29], [-4.51, 3.28, 31.24], [-7.21, 1.74, 31.3], [-8.13, 6.75, 28.43], [-5.39, 1.66, 28.54], [-8.15, 3.28, 28.51], [-5.39, 4.92, 28.54], [-6.25, 3.29, 25.75], [-3.44, 5.02, 25.75], [-6.25, 6.76, 25.75], [-3.44, 1.55, 25.75], [-4.32, 6.75, 22.95], [-7.2, 5.11, 23.03], [-4.37, 3.32, 23.07], [-7.21, 1.45, 23.12], [-8.06, 6.89, 20.17], [-5.37, 1.8, 20.48], [-7.93, 3.39, 20.05], [-5.38, 5.01, 20.18]], "relaxed_positions_A": [[-0.97, 3.05, 7.1], [-1.84, 6.52, 7.1], [-2.81, 1.65, 7.91], [-0.0, 5.12, 7.91], [-2.77, 4.51, 8.14], [-5.66, 1.03, 8.15], [-4.6, 3.09, 8.87], [-3.83, 6.56, 8.88], [-1.03, 4.79, 10.03], [-1.77, 1.32, 10.03], [-2.81, 3.37, 10.9], [-0.0, 6.84, 10.9], [-2.83, 6.26, 11.16], [-5.59, 2.78, 11.16], [-4.62, 4.84, 12.03], [-3.8, 1.37, 12.03], [-1.02, 6.6, 13.1], [-1.81, 3.13, 13.1], [-2.78, 5.2, 13.96], [-0.04, 1.71, 13.95], [-2.85, 1.13, 14.27], [-5.6, 4.63, 14.18], [-4.59, 6.65, 15.12], [-3.84, 3.2, 15.05], [-1.01, 1.44, 16.25], [-1.82, 4.93, 16.23], [-2.82, 0.07, 17.12], [-11.19, 3.5, 16.97], [-2.78, 2.9, 17.19], [-5.59, 6.31, 17.3], [-4.63, 1.54, 18.04], [-3.75, 4.92, 18.09], [-6.58, 3.05, 7.1], [-7.45, 6.52, 7.1], [-8.42, 1.65, 7.91], [-5.61, 5.12, 7.91], [-8.38, 4.51, 8.14], [-0.05, 1.03, 8.15], [-10.21, 3.09, 8.87], [-9.44, 6.56, 8.88], [-6.64, 4.79, 10.03], [-7.38, 1.32, 10.03], [-8.42, 3.37, 10.9], [-5.61, 6.84, 10.9], [-8.44, 6.26, 11.16], [-11.2, 2.78, 11.16], [-10.23, 4.84, 12.03], [-9.41, 1.37, 12.03], [-6.62, 6.61, 13.09], [-7.42, 3.12, 13.1], [-8.38, 5.18, 13.96], [-5.65, 1.71, 13.96], [-8.44, 1.13, 14.23], [-11.2, 4.59, 14.21], [-10.19, 6.65, 15.02], [-9.44, 3.17, 15.12], [-6.62, 1.4, 16.28], [-7.41, 4.89, 16.25], [-8.43, 6.94, 17.0], [-5.57, 3.48, 16.81], [-8.4, 2.86, 17.31], [0.01, 6.32, 17.1], [-10.24, 1.46, 18.01], [-9.4, 4.95, 18.1], [-10.23, 3.32, 31.2], [-1.69, 1.39, 31.39], [-10.22, 6.79, 31.35], [-1.69, 5.25, 31.41], [-2.61, 3.32, 28.54], [-11.1, 5.17, 28.65], [-2.64, 6.8, 28.61], [-11.09, 1.49, 28.64], [-0.74, 6.8, 25.86], [-9.15, 1.6, 25.86], [-0.74, 3.33, 25.86], [-9.15, 5.07, 25.86], [-9.98, 3.29, 23.01], [-1.69, 1.72, 23.27], [-9.99, 6.75, 23.14], [-1.63, 5.03, 23.15], [-2.44, 3.28, 20.43], [-11.0, 5.23, 20.32], [-2.38, 6.75, 20.02], [-11.04, 1.36, 20.48], [-4.62, 6.79, 31.2], [-7.3, 4.86, 31.39], [-4.61, 3.32, 31.35], [-7.3, 1.78, 31.41], [-8.22, 6.79, 28.54], [-5.49, 1.7, 28.65], [-8.25, 3.33, 28.61], [-5.48, 4.96, 28.64], [-6.35, 3.33, 25.86], [-3.54, 5.07, 25.86], [-6.35, 6.8, 25.86], [-3.54, 1.6, 25.86], [-4.38, 6.81, 23.01], [-7.27, 5.16, 23.1], [-4.4, 3.37, 23.18], [-7.27, 1.48, 23.22], [-8.05, 6.99, 20.2], [-5.4, 1.91, 20.49], [-8.02, 3.44, 20.12], [-5.43, 5.03, 20.19]], "largest_force_eV_per_A": 0.021}, "run_times": ["structure search with the learned potential PET-MAD and D3 (104 atoms): 208 s on 16 vCPUs (AMD EPYC).", "r²SCAN+rVV10 relaxation of a slab in our DFT code, 3 runs (40 to 104 atoms): 56 to 128 s each on 16 vCPUs (AMD EPYC).", "r²SCAN+rVV10 single point of a slab in our DFT code, 3 runs (40 to 104 atoms): 50 to 270 s each on 16 vCPUs (AMD EPYC, Intel Xeon)."]}